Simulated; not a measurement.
{"formula": "La2Rh4AuSn3", "space_group": "P-4m2", "property": "Bader charges", "method": {"name": "r²SCAN, with Bader's analysis of the density", "program": "our DFT code", "known_error": "In our tests on over 100 crystals, our DFT code's and VASP's mean charges of an element differed by 0.01 e in the median, and by about 0.3 e at most, in perchlorates, where our DFT code's match a calculation with all the electrons."}, "notes": ["Sites are numbered by element in the order of the structure's list, and are given only where an element's atoms differ by 0.05 e or more.", "A Bader charge is not an oxidation state: in a salt it's usually smaller, and in an alloy it also counts how the atoms share the space.", "Our own script averages the atoms' charges, and gives any maximum of the density on a bond between two like atoms of a non-metal or metalloid to those atoms.", "Electrons between the atoms, as in an electride, count as an atom's unless the density has a maximum there.", "The values leave out spin–orbit coupling."], "structure": {"cell": {"a": 4.383, "c": 11.17}, "sites": [["La", "2g", 0, 0.5, 0.2595], ["Rh", "1a", 0, 0, 0], ["Rh", "1b", 0.5, 0.5, 0], ["Rh", "2g", 0, 0.5, 0.6432], ["Au", "1c", 0.5, 0.5, 0.5], ["Sn", "1d", 0, 0, 0.5], ["Sn", "2g", 0, 0.5, 0.8745]], "relaxed_in": "r²SCAN", "starting_structure": "a calculated one from the Alexandria database"}, "values": {"mean_charges_e": {"La": 1.63, "Rh": -0.85, "Au": -0.67, "Sn": 0.26}, "charges_of_unlike_sites_e": {"Rh1": -0.77, "Rh2": -0.77, "Rh3": -0.92, "Sn1": 0.33, "Sn2": 0.23}, "mean_basin_volumes_Å3": {"La": 22.3, "Rh": 21.6, "Au": 22.3, "Sn": 20.4}}, "ground_state": {"method": "r²SCAN", "program": "our DFT code", "energy_above_hull_meV_per_atom": 65, "magnetic_order": "none"}, "run_times": {"this_property": ["Our DFT code, r²SCAN single point with Bader charges (10 atoms, 384 k-points): 45 s on 4 vCPUs (AMD EPYC)."]}}